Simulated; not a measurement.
{"formula": "YMgAlS4", "space_group": "Imma", "property": "effective masses", "method": {"name": "r²SCAN without spin–orbit coupling or phonons, as the bare bands' conductivity masses, averaged over each edge's carriers at 300 K", "program": "The DFT code and BoltzTraP2 26.3.1", "known_error": "In our tests against HSE06 with spin–orbit coupling, r²SCAN's mean masses were 8% off for the electrons of 12 semiconductors and 13% off for the holes of nine, which were mostly too light."}, "notes": ["A carrier's mass is the harmonic mean over directions.", "The distance to the next band is the least at one k-point, among the states within 0.1 eV of the edge.", "The remaining notes are on the crystal's structure and ground state.", "The gap in r²SCAN is typically 20 to 30% too narrow, by our tests."], "values": {"electron_mass_mₑ": 0.37, "electron_masses_by_direction_mₑ": {"along a": 0.32, "along b": 0.38, "along c": 0.44}, "electron_density_of_states_mass_mₑ": 0.36, "effective_density_of_conduction_states_at_300_K_per_cm3": 5.5e+18, "conduction_bottom_at": "Γ", "distance_to_the_next_conduction_band_eV": 1.24, "hole_mass_mₑ": 1.3, "hole_masses_by_direction_mₑ": {"along b": 1.3, "along c": 1.3, "along a": 1.3}, "hole_density_of_states_mass_mₑ": 2.0, "effective_density_of_valence_states_at_300_K_per_cm3": 7.1e+19, "valence_top_at": "Γ", "distance_to_the_next_valence_band_eV": 0.0}, "structure": {"cell": {"a": 7.511, "b": 7.547, "c": 10.607}, "sites": [["Y", "4a", 0, 0, 0], ["Mg", "4c", 0.25, 0.25, 0.25], ["Al", "4e", 0, 0.25, 0.6297], ["S", "8h", 0, 0.0063, 0.2549], ["S", "8i", 0.2427, 0.25, 0.4975]], "relaxed_in": "r²SCAN", "starting_structure": "a calculated one from the Alexandria database"}, "ground_state": {"method": "r²SCAN", "program": "dft", "energy_above_hull_meV_per_atom": 63, "magnetic_order": "none"}, "run_times": {"this_property": ["r²SCAN single point with band energies (14 atoms, 3×3×3 k-mesh, bands at 38 k-points): 11 s on 4 vCPUs (AMD EPYC).", "r²SCAN single point with band energies, 5 runs (14 atoms, 3×3×3 k-mesh): from 9 s (bands at 137 k-points) to 12 s (bands at 320 k-points) on 16 vCPUs (AMD EPYC), summing to 54 s.", "BoltzTraP2, band interpolation and Boltzmann transport (14 atoms, 6 bands, 613 irreducible k-points): 19 s on 4 vCPUs (AMD EPYC).", "Together these used 16 vCPU-minutes."]}}